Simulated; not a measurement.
{"formula": "Ca2HgPb", "space_group": "Fm-3m", "property": "spin–orbit splittings at the band edges", "method": {"name": "r²SCAN with spin–orbit coupling", "program": "our DFT code", "known_error": "In our tests on 11 semiconductors with no atom heavier than tellurium, r²SCAN's split-off energies were typically 5% under the measured ones (in Carrier and Wei, arXiv:cond-mat/0403409), while its gaps are usually too narrow, and its spin splittings have had only one test against measurement (Sakano et al., arXiv:1205.3005)."}, "notes": ["The bands, and so the gap, were made self-consistent with spin–orbit coupling, with no atom moved.", "The remaining notes are on the crystal's structure and ground state.", "Without spin–orbit coupling, the gap in r²SCAN of a compound of Pb, Bi or Po can be far wider than the real one, as it is in PbTe and Bi₂Te₃.", "With spin–orbit coupling a gap in r²SCAN is usually too narrow, so it needn't be nearer the real one than the gap without."], "values": {"r²SCAN_gap_without_the_coupling_eV": 0.13, "r²SCAN_gap_with_the_coupling_eV": 0.0}, "structure": {"cell": {"a": 7.698}, "sites": [["Ca", "8c", 0.25, 0.25, 0.25], ["Hg", "4a", 0, 0, 0], ["Pb", "4b", 0.5, 0.5, 0.5]], "relaxed_in": "r²SCAN", "starting_structure": "a calculated one from the Materials Project"}, "ground_state": {"method": "r²SCAN", "program": "our DFT code", "energy_above_hull_meV_per_atom": 0, "magnetic_order": "none"}, "repeats": [{"of": "a study of the band edges with spin–orbit coupling", "report": ["VASP calculated the crystal again in r²SCAN with spin–orbit coupling, self-consistently and with no atom moved. VASP's levels were taken at the k-points of our DFT code's edges. The bands without the coupling are our DFT code's.", "Band gap with the coupling: 0.07 eV, direct, at a point near k = (0.36, 0.36, 0.36). Here k is in the reciprocal axes of the conventional cell.", "Without the coupling, the conduction edge at L has three levels within 66 meV. With it, the second pair of levels there lies 220 meV higher than the first, and the third 295 meV higher. The closest fit to one threefold level has a split-off energy of 251 meV. That doesn't count as a value, since the coupling may have carried them past the other edge.", "Without the coupling, the valence edge isn't a threefold level that lies clear of the other bands, so it gets no split-off energy.", "The crystal has an inversion, which with time reversal keeps every level twofold, so no band's spins are split."]}], "notes_on_the_results": {"notes": ["With the coupling any gap is under 0.05 eV in this functional, so there are no band edges to tell of."]}, "run_times": {"this_property": ["Our DFT code, r²SCAN+SOC single point with band energies (4 atoms, 5×5×5 k-mesh, with a search for the band edges over many further k-points): 6 s on 16 vCPUs (AMD EPYC)."]}}